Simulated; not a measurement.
{"film": "amorphous In–Ga–Zn oxide (In:Ga:Zn = 1:3:2)", "defect": "an oxygen vacancy", "method": "Plane-wave PAW DFT in VASP 6.6.1, with the potentials In_d, Ga_d_GW, Zn, O and H, at 450 eV, in a periodic amorphous cell of about 72 metal atoms, made self-consistent at the one k-point (¼, ¼, ¼). Each run begins with a rough one in PBEsol, which in a charged cell gives a BRMIX warning, as it starts from neutral atoms. Every run is a single point at a structure that r²SCAN relaxed in our DFT code, in a cell that a learned potential had quenched. A defect's structure is a minimum from a search about one site. It needn't be the lowest there, nor its charge the stable one. The cell has one defect for about 100 O, and a uniform background cancels any charge. Its O are matched to the perfect film's by the least movement, which also names any vacant site, and a distance from the defect is from the nearest of that site and its H. r²SCAN and LAK are meta-GGAs, and HSE06 is a screened hybrid. A quadrupole coupling, as NMR sees it, is C_Q = eQV_zz/h, where V_zz is the largest principal value in size of the electric field gradient at the nucleus, with the atoms at rest and no spin. η is that tensor's asymmetry, from 0 to 1, and near 1 the sign of C_Q means little. Q is 2.85783 for ²H, −25.58 for ¹⁷O, 772 for ¹¹⁵In, 107 for ⁷¹Ga and 122 for ⁶⁷Zn, in mb (Pyykkö, Mol. Phys. 116, 1328, 2018), the last good to 8%. The cores are frozen, so their polarisation is left out. The atoms described are any H, any hydroxyl's O, the nearest metal to any H on metal and, where electrons are trapped, the nearby metal or pair of metals whose spheres gain most s electrons in r²SCAN. Beside an H, those must also match the metals that hold the electrons in our DFT code. If that leaves no O or no metal, the most changed one is added, which is that within 4 Å whose 1s level the defect moves most, up or down. In, Ga and Zn count as bonded to O within 2.65, 2.35 and 2.5 Å, and to H within 2.45, 2.2 and 2.25, and H to O within 1.3.", "film's_making": "The film is modelled by 8 cubic, periodic and stoichiometric cells of 168 atoms, with no surface and no hydrogen of their own. A learned potential cooled each from a melt, at 10 K/ps from 1,900 to 700 K, at no pressure. r²SCAN relaxed the cells to zero pressure, though a cube keeps a shear stress of about 1 GPa, and aged them: it put a vacancy (neutral, and +2) or a proton at each O, or a hydride beside each metal atom, relaxed, undid that and relaxed again, and kept any form that was over 0.04 eV lower with no O–O or metal–metal bond. A wider search can still find lower ones. A sputtered or ALD film isn't made so, and its structure may differ.", "known_errors": "Against PySCF's r²SCAN with all electrons in 11 small molecules, the gradients at In, Ga and Zn were on average 10 to 12% too small with the usual potentials, and 2 to 4% with semicore ones, which free the next s and p shells. With either they were about 4% too small at O, and 3% too large at H. In four cells of amorphous InGaZnO₄, semicore potentials raised In's by 10%, Ga's by 9% and Zn's by 4%. No value here is corrected for that. In five defects' cells with the usual potentials, a cutoff of 600 eV or four k-points moved an element's in r²SCAN by under 1% on average. No larger cell was tried, and no second code has repeated a film.", "lab_check": "Against seven measured couplings of Zn, Ga and O in crystalline oxides and hydroxides, r²SCAN's median miss was 20%, which misses our bar of 15%, LAK's 20% and HSE06's 18%. r²SCAN's were 20 to 26% too small at three Ga, 43% at the one Zn, and up to 17% too large at three O. With semicore potentials, which we tried afterwards, its median miss was 18%. We found none at In or H, or in a film.", "series": "Quadrupole couplings: oxygen vacancies in amorphous In–Ga–Zn oxide (In:Ga:Zn = 1:3:2)", "cell": {"name": "cell 6, site 134", "atoms_with_no_defect": "In12 Ga36 Zn24 O96", "side_Å": 12.77, "film's_density_g/cm³": 5.48}, "charge": "0", "metals_about_the_vacant_site_in_the_perfect_film": "Ga2Zn", "atoms_within_4_Å_of_the_defect_or_described_below,_by_their_numbers_in_this_cell,_xyz_in_Å": "the vacant site: 0.00 0.00 0.00; Ga 16: 0.62 -1.14 0.71; Ga 15: -0.35 -0.02 -1.50; Zn 53: -1.83 0.21 0.65; O 107: -2.04 0.86 -1.25; O 138: 2.42 -0.96 0.84; O 164: -1.13 2.50 0.68; O 75: 0.04 -2.87 0.10; Ga 38: 0.76 2.70 0.65; O 97: 1.97 2.04 -0.61; O 159: 1.01 1.72 2.15; O 93: 0.58 -1.22 2.70; O 151: -1.31 -1.36 -2.38; O 146: 0.58 0.83 -2.87; O 155: -2.62 -1.57 0.32; O 129: -2.11 0.56 2.52; Zn 67: -1.78 -2.81 -0.97; In 1: -0.25 0.65 3.58; Ga 22: 1.90 2.09 -2.43; O 99: 2.99 -1.15 -2.08; In 7: -2.48 2.93 -0.90; Zn 55: -3.20 -0.40 -2.35", "nuclei": [{"nucleus": "¹⁷O of atom 75", "is": "the most changed O within 4 Å", "neighbours_(and_how_many_O_each_metal_has)": "Ga at 1.93 Å (3 O), Ga at 1.97 Å (4 O), Zn at 2.10 Å (5 O), In at 2.27 Å (5 O)", "from_the_defect_Å": 2.87, "in_the_perfect_film": "Ga at 1.88 Å (4 O), Ga at 2.00 Å (4 O), Zn at 2.12 Å (5 O), In at 2.29 Å (5 O)", "moved_from_there_Å": 0.05, "in_the_perfect_film_in_r²SCAN": {"C_Q_MHz": 2.72, "η": 0.59}, "C_Q_MHz": {"r²SCAN": 2.47, "LAK": 2.37, "HSE06": 2.55}, "η": {"r²SCAN": 0.14, "LAK": 0.14, "HSE06": 0.14}}, {"nucleus": "⁷¹Ga of atom 16", "is": "a metal with a share of the trapped electrons", "neighbours": "O at 1.81, 1.93 and 1.99 Å; nearest metal Ga at 2.66 Å", "from_the_defect_Å": 1.48, "in_the_perfect_film": "O at 1.80, 1.82, 1.88 and 1.90 Å; nearest metal In at 3.11 Å", "moved_from_there_Å": 0.32, "s_electrons_gained_in_r²SCAN": 0.07, "in_the_perfect_film_in_r²SCAN": {"C_Q_MHz": -15.7, "η": 0.96}, "C_Q_MHz": {"r²SCAN": -24.0, "LAK": -24.7, "HSE06": -25.1}, "η": {"r²SCAN": 0.65, "LAK": 0.67, "HSE06": 0.65}}, {"nucleus": "⁷¹Ga of atom 15", "is": "a metal with a share of the trapped electrons", "neighbours": "O at 1.86, 1.87 and 1.92 Å; nearest metal Zn at 2.62 Å", "from_the_defect_Å": 1.54, "in_the_perfect_film": "O at 1.81, 1.83, 1.83 and 1.88 Å; nearest metal Zn at 2.75 Å", "moved_from_there_Å": 0.34, "s_electrons_gained_in_r²SCAN": 0.06, "in_the_perfect_film_in_r²SCAN": {"C_Q_MHz": 15.2, "η": 0.57}, "C_Q_MHz": {"r²SCAN": 12.2, "LAK": 12.8, "HSE06": 12.8}, "η": {"r²SCAN": 0.85, "LAK": 0.95, "HSE06": 0.85}}], "other_atoms_within_4_Å": {"columns": "the atom (and its neighbours), its distance from the defect in Å, C_Q in MHz in the perfect film in r²SCAN, the same here in r²SCAN, LAK and HSE06, and η here in r²SCAN", "rows": ["Zn 53 (4 O, was 5 O) 1.95 21.1 35.8 35.8 35.5 0.44", "O 107 (InGaZn2) 2.55 1.85 -1.75 -1.66 -1.84 0.32", "O 138 (In2Ga) 2.73 4.12 4.24 3.88 4.46 0.69", "O 164 (InGaZn2) 2.83 4.58 4.04 3.84 4.17 0.64", "Ga 38 (4 O) 2.88 22.7 23.7 23.7 24.4 0.67", "O 97 (Ga2Zn) 2.90 6.20 5.54 5.25 5.69 0.62", "O 159 (InGa2) 2.93 4.83 4.54 4.21 4.78 0.23", "O 93 (In2Ga2) 3.02 -3.30 -3.76 -3.62 -3.81 0.39", "O 151 (InGaZn2) 3.04 -2.35 -2.69 -2.49 -2.86 0.78", "O 146 (Ga3) 3.04 5.90 5.89 5.46 6.13 0.40", "O 155 (GaZn2) 3.07 4.37 4.51 4.20 4.67 0.57", "O 129 (InGaZn2) 3.33 3.27 3.30 3.11 3.44 0.69", "Zn 67 (5 O) 3.46 -18.0 -16.9 -17.4 -17.6 0.99", "In 1 (6 O) 3.65 137 115 114 120 0.76", "Ga 22 (4 O) 3.73 11.3 7.8 7.8 8.3 0.19", "O 99 (InGaZn) 3.81 4.91 4.88 4.66 4.98 0.33", "In 7 (5 O) 3.95 284 271 268 287 0.45", "Zn 55 (5 O) 3.99 20.6 20.5 20.9 20.8 0.57"]}, "run_times": ["r²SCAN ground state, with core levels and field gradients, in VASP, 2 runs (167 to 168 atoms): 791 to 1,169 s each on 16 vCPUs (AMD EPYC).", "LAK ground state, with core levels and field gradients, in VASP (167 atoms): 968 s on 16 vCPUs (AMD EPYC).", "HSE06 ground state, with core levels and field gradients, in VASP (167 atoms): 2,247 s on 16 vCPUs (Intel Xeon)."]}